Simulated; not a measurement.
{"formula": "RbLiNpBr6", "space_group": "P-31c", "property": "Mössbauer parameters", "of": {"nucleus": "237Np"}, "method": {"name": "r²SCAN", "program": "dft", "known_error": "In our tests its isomer shifts missed 6 measured ones by 6 mm/s on average, of a range of 92."}, "notes": ["The parameters are for atoms at rest. They are calculated with harder PAW data than usual. Velocities are for the γ ray of 59.54 keV. They are calculated without the U, on the structure and in the magnetic order that r²SCAN+U gave. The coupling is eQVzz, for the ground level's tabulated quadrupole moment Q of +3886 mb (Stone, IAEA, INDC(NDS)-0833, 2021).", "The isomer shift is against NpAl₂, from the density at the nucleus by a straight line that is fitted to the measured shifts of 6 sites. So few sites, of which only one is in a metal, make the known error itself unsure. The one of Np(VI) was missed by 16 mm/s when it was left out of the fit. We haven't compared this nucleus's calculated couplings with measured ones.", "Spin–orbit coupling is left out, which can move the gradients at and beside Np. In our tests it moved some heavy elements' by next to nothing, and Bi's in Bi₂Se₃ by over half.", "The gradients are those of the magnetic state, whose order, uneven filling of the orbitals or slight distortion can give a site a gradient or an asymmetry that the structure's symmetry forbids.", "The remaining notes are on the crystal's structure and ground state.", "The ground state's moments on neptunium are the spins alone, without the orbital moments that spin–orbit coupling brings. The real moments on neptunium, and their order, may be quite different, or they may vanish.", "With spin–orbit coupling a gap in r²SCAN+U is usually too narrow, so it needn't be nearer the real one than the gap without.", "r²SCAN+U can choose the wrong magnetic order, or give one to a crystal that really has none."], "caution": "The crystal's structure or ground state is in some doubt; see the notes after the results.", "structure": {"cell": {"a": 7.128, "c": 15.408}, "sites": [["Rb", "2b", 0, 0, 0], ["Li", "2c", "1/3", "2/3", 0.25], ["Np", "2d", "2/3", "1/3", 0.25], ["Br", "12i", -0.0007, 0.3638, 0.647]], "relaxed_in": "r²SCAN+U (U = 1 eV on Np)", "starting_structure": "a calculated one from the Alexandria database"}, "values": {"sites": {"Np": {"isomer_shift_mm_per_s": -2, "quadrupole_coupling_mm_per_s": null}}}, "ground_state": {"method": "r²SCAN+U", "program": "dft", "energy_above_hull_meV_per_atom": 16, "magnetic_order": "ferromagnetic", "kind_of_order_is_decided_in_this_method": false}, "notes_on_the_results": {"notes": ["At Np the calculation gives a quadrupole coupling eQVzz of +0.65 mm/s, from Vzz = +0.33 along c and η = 0, with Vzz in 10²¹ V/m².", "No quadrupole coupling is given as a value, since the f shell may be partly filled, and this calculation can't be relied on for which of its orbitals are filled.", "No hyperfine field is given, since at Np it usually comes mostly from the 5f electrons' orbital moment, which needs spin–orbit coupling.", "The remaining notes are on the crystal's structure and ground state.", "The magnetic order is undecided, since the lowest states are too close to rank with confidence. The spins lie 7.1 Å or more apart and hardly couple, so they would be paramagnetic at all but the lowest temperatures.", "The electrons with a U may settle in several states, and this is the lowest that a search found in this cell."]}, "run_times": {"this_property": ["r²SCAN single point (18 atoms, 32 k-points, spin-polarised): 73 s on 4 vCPUs (Intel Xeon).", "r²SCAN single point (18 atoms, 75 k-points, spin-polarised): 43 s on 16 vCPUs (Intel Xeon).", "r²SCAN single point with electric field gradients (18 atoms, 75 k-points, spin-polarised, 800 eV cutoff): 1.9 min on 16 vCPUs (Intel Xeon).", "Together these used 46 vCPU-minutes."]}}